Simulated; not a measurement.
{"formula": "CoPd6Au", "space_group": "P4/mmm", "property": "orbital make-up of the electronic states", "method": {"name": "r²SCAN, with Löwdin's projections of the states", "program": "our DFT code", "known_error": "In our tests on 61 crystals, our DFT code and VASP agreed within 0.05 eV on a centre and 1 point on a share nine times in ten, but another choice of orbitals often changes a share by 10 to 60% of itself, and typically moves a centre by 0.1 eV, or by 0.3 for an early metal's d and 0.7 for a metal's p."}, "notes": ["Our DFT code projects the states on free atoms' orbitals, made orthogonal by Löwdin's method, and our own script averages over energy, so counts and shares are approximate.", "A shell's centre is the mean energy of the middle 80% of its filled states, over all its element's atoms, and its marks are the means around their 10% and 90% points. Its count includes its share of the bonds, so a formally empty shell has one too.", "Energies are from the Fermi level, and states are counted down to −12 eV. A shell may have gaps between its marks, so its centre is a mean and needn't be a level. Weight in a distant band can pull a mark far out, and the centre too.", "Densities of states are of both spins, and are converged to about 5%, except beside narrow peaks and in dips. Those at the Fermi level are averaged over about 0.1 eV, so beside a steep edge they take in its tail.", "The rest of the states lies in shells that aren't named, such as most elements' outer s, or in no orbital, as between the atoms. Most metals' empty p shells aren't projected on, so their neighbours' counts and shares take in part of that weight.", "These states are calculated without spin–orbit coupling, which would split Au 5d.", "The remaining notes are on the crystal's structure and ground state.", "r²SCAN puts the magnetic metals Cr, Fe and Co too low in energy beside many of their compounds, so one that has been made can seem unstable, most of all where that element is among its competing phases.", "r²SCAN can give a metal moments that are too large, or that the real one lacks, and can choose the wrong order."], "caution": "The crystal's structure or ground state is in some doubt; see the notes after the results.", "structure": {"cell": {"a": 3.899, "c": 7.853}, "sites": [["Co", "1a", 0, 0, 0], ["Pd", "1c", 0.5, 0.5, 0], ["Pd", "1d", 0.5, 0.5, 0.5], ["Pd", "4i", 0, 0.5, 0.2386], ["Au", "1b", 0, 0, 0.5]], "relaxed_in": "r²SCAN", "starting_structure": "a calculated one from the Alexandria database"}, "values": {"filled_shells": {"Co 3d": {"electrons_per_atom": 7.5, "centre_eV": -2.72, "lower_mark_eV": -4.7, "upper_mark_eV": -0.5}, "Pd 4d": {"electrons_per_atom": 9.3, "centre_eV": -2.57, "lower_mark_eV": -4.8, "upper_mark_eV": -0.7}, "Au 5d": {"electrons_per_atom": 9.7, "centre_eV": -4.1, "lower_mark_eV": -5.4, "upper_mark_eV": -1.3}}, "states_at_the_fermi_level_per_eV_per_atom": 0.99, "mean_states_per_eV_per_atom_in_ranges_from_the_fermi_level": {"−1.5 to 0 eV": 1.71, "−0.3 to 0 eV": 1.2, "0 to 0.3 eV": 0.75, "0 to 1.5 eV": 0.54}, "shares_at_the_fermi_level_percent": {"Pd 4d": 72, "Co 3d": 13, "Au 5d": 3, "the rest": 12}, "states_at_the_fermi_level_per_eV_per_atom_of_its_element": {"Co 3d": 1.06, "Pd 4d": 0.95, "Au 5d": 0.23}}, "ground_state": {"method": "r²SCAN", "program": "our DFT code", "energy_above_hull_meV_per_atom": 15, "magnetic_order": "ferromagnetic", "kind_of_order_is_decided_in_this_method": false}, "notes_on_the_results": {"notes": ["Within 1.5 eV of the Fermi level the density of states, per eV and atom and averaged over about 0.1 eV, is highest (2.32) at −0.95 eV. Within 1.5 eV of the Fermi level it is lowest (0.25) at +0.65 eV.", "The remaining notes are on the crystal's structure and ground state.", "The magnetic order is undecided, since the lowest states are too close to rank with confidence."]}, "run_times": {"this_property": ["Our DFT code, r²SCAN single point with density of states (8 atoms, 405 k-points, 2,601-point k-mesh for the density of states, spin-polarised): 43 s on 16 vCPUs (AMD EPYC)."]}}